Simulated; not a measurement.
{"formula": "Rb2KWO3F3", "space_group": "Fmm2", "property": "electric field gradients and quadrupole couplings", "method": {"name": "r²SCAN", "program": "dft", "known_error": "In our tests on 74 crystals, 83 quadrupole couplings of various elements lay typically 10% from the measured ones, and within 25% four times in five, though small ones can be far off."}, "notes": ["The gradients are for atoms at rest. Vzz is the tensor's principal value of largest size. A coupling is the size of eQVzz/h, for the isotope's tabulated quadrupole moment Q (Stone, IAEA, INDC(NDS)-0833, 2021). A site's number counts its element's sites in the structure's order.", "Spin–orbit coupling is left out, which can move the gradients at and beside W. In our tests it moved some heavy elements' by next to nothing, and Bi's in Bi₂Se₃ by over half.", "We haven't compared a gradient at W with measurement, so the known error doesn't cover it.", "The remaining notes are on the crystal's structure and ground state.", "In a wide-gap oxide of Ti, V, Nb, Ta, Mo or W, the gap in r²SCAN is typically 0 to 15% below the measured edge of absorption, by our tests."], "caution": "Some of these results are doubtful; see the notes after them.", "structure": {"cell": {"a": 8.797, "b": 8.961, "c": 9.114}, "sites": [["Rb", "8b", 0.25, 0.25, 0], ["K", "4a", 0, 0, 0.2397], ["W", "4a", 0, 0, 0.7541], ["O", "4a", 0, 0, 0.9478], ["O", "8d", 0.203, 0, 0.7145], ["F", "4a", 0, 0, 0.5155], ["F", "8c", 0, 0.2198, 0.7377]], "relaxed_in": "r²SCAN", "starting_structure": "a calculated one from the Materials Project"}, "values": {"sites": {"Rb": {"Vzz_1e21_V_per_m2": -3.48, "asymmetry": 0.52, "isotope": "87Rb", "quadrupole_coupling_size_MHz": 11.2, "highest_NQR_line_MHz": 5.86}, "K": {"Vzz_1e21_V_per_m2": 1.23, "asymmetry": 0.8, "Vzz_axis": "along b (towards a neighbouring F)", "isotope": "39K", "quadrupole_coupling_size_MHz": 1.79, "highest_NQR_line_MHz": 0.988}, "W": {"Vzz_1e21_V_per_m2": -77.9, "asymmetry": 0.53}, "O1": {"Vzz_1e21_V_per_m2": 6.14, "asymmetry": 0.45, "isotope": "17O", "quadrupole_coupling_size_MHz": 3.8, "highest_NQR_line_MHz": 1.1}, "O2": {"Vzz_1e21_V_per_m2": -4.89, "asymmetry": 0.88, "isotope": "17O", "quadrupole_coupling_size_MHz": 3.03, "highest_NQR_line_MHz": 0.817}, "F1": {"Vzz_1e21_V_per_m2": -5.74, "asymmetry": 0.71}, "F2": {"Vzz_1e21_V_per_m2": 8.27, "asymmetry": 0.41}}}, "ground_state": {"method": "r²SCAN", "program": "dft", "energy_above_hull_meV_per_atom": 77, "magnetic_order": "none"}, "notes_on_the_results": {"notes": ["Where the asymmetry is near 1, Vzz's sign and axis say little."]}, "run_times": {"this_property": ["r²SCAN single point with electric field gradients (10 atoms, 6×6×6 k-mesh): 25 s on 4 vCPUs (Intel Xeon)."]}}